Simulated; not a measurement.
{"formula": "SrMg(SO4)2", "space_group": "R-3", "property": "lattice thermal conductivity", "of": {"temperature_K": 300}, "method": {"name": "the phonons' Boltzmann equation with three-phonon, four-phonon and isotope scattering, and wave-like tunnelling between branches, on forces from r²SCAN", "program": "The DFT code, phono3py 4.13 and FourPhonon 1.3, with our own scripts for the force constants", "known_error": "In our test of r²SCAN near 300 K on 44 crystals that are bonded in three dimensions, it lay typically 13% above single crystals' measured values and 50% above polycrystals', and one in ten was off by a factor of 2."}, "notes": ["The crystal is taken as perfectly ordered, and any mixing of its elements on one kind of site, as in a solid solution, would usually lower the conductivity, and greatly if their masses differ widely.", "The conductivity is a mean over directions, for the perfect lattice as it is at 0 K, whether or not that survives to this temperature.", "The force constants were fitted to the forces in 118 randomly displaced supercells, with Born charges found by perturbation theory with r²SCAN.", "The strongest bonds set the cubic forces' share, which says little of a loosely held atom.", "The carriers' medians are weighted by the heat that each mode carries, and that of the free path needn't be the product of the other two. These medians follow whichever modes still carry the heat, so more scattering can raise them.", "Branches are counted from the lowest at each wavevector.", "The phonons' mesh has 729 wavevectors, and a listed mode's share of the heat is that of all its equivalent wavevectors together. The modes nearest Γ also stand for the longer waves that the mesh misses, so their shares, and those of the lowest frequencies, depend on the mesh. The four-phonon rates are sampled at random, so the lifetime and share of a mode that is scattered mostly that way can be far off.", "Tunnelling between branches is in the conductivity, and is left out of the shares of the heat and of the medians.", "An element's sites are numbered in the order in which the structure lists them.", "Wavevectors q are in the reciprocal axes of the conventional cell.", "The remaining notes are on the crystal's structure and ground state.", "The gap in r²SCAN is typically 20 to 30% too narrow, by our tests."], "structure": {"cell": {"a": 4.794, "c": 21.244}, "sites": [["Sr", "3a", 0, 0, 0], ["Mg", "3b", 0, 0, 0.5], ["S", "6c", 0, 0, 0.2467], ["O", "6c", 0, 0, 0.3166], ["O", "18f", 0.0113, 0.2988, 0.2255]], "relaxed_in": "r²SCAN", "starting_structure": "a calculated one from the Alexandria database"}, "values": {"conductivity_W_per_m_K": 2.1, "conductivity_by_axis_W_per_m_K": {"a": 2.4, "b": 2.4, "c": 1.6}, "isotopically_pure_conductivity_W_per_m_K": 2.2, "conductivity_in_100_nm_grains_W_per_m_K": 1.9, "conductivity_by_axis_within_one_100_nm_grain_W_per_m_K": {"a": 2.1, "b": 2.1, "c": 1.3}, "frequency_below_which_heat_is_carried_in_100_nm_grains_cm-1": {"50%": 88, "90%": 235}, "percent_of_heat_by_the_lowest_three_branches_in_100_nm_grains": 56, "lattice_thermal_diffusivity_mm2_per_s": 0.93, "isochoric_heat_capacity_MJ_per_m3_K": 2.3, "heat_carriers": {"median_free_path_nm": 7.0, "median_speed_km_per_s": 2.7, "median_lifetime_ps": 2.6, "percent_of_heat_capacity_that_carries_half_the_heat": 1.4}, "frequency_below_which_heat_is_carried_cm-1": {"50%": 71, "90%": 221}, "percent_of_heat_by_frequency_cm-1": {"0 to 50": 25, "50 to 100": 36, "100 to 150": 15, "150 to 200": 12, "200 to 250": 5, "250 to 300": 1, "300 to 350": 3, "over 350": 4}, "percent_of_heat_by_branch": {"1": 19, "2": 17, "3": 26, "4": 3, "5": 4, "6": 5, "7 to 36": 26}, "modes_that_carry_the_most_heat": [{"branch": 3, "at": "q = (1/9, 0, 0)", "equivalent_wavevectors": 6, "frequency_cm-1": 54, "speed_km_per_s": 5.7, "lifetime_ps": 6.2, "percent_of_heat": 5.4}, {"branch": 3, "at": "q = (0, 1/9, 1/3)", "equivalent_wavevectors": 6, "frequency_cm-1": 58, "speed_km_per_s": 5.2, "lifetime_ps": 7.2, "percent_of_heat": 4.3}, {"branch": 3, "at": "q = (0, 0, 1/3)", "equivalent_wavevectors": 2, "frequency_cm-1": 26, "speed_km_per_s": 4.9, "lifetime_ps": 30, "percent_of_heat": 3.5}, {"branch": 1, "at": "q = (1/9, 0, 0)", "equivalent_wavevectors": 6, "frequency_cm-1": 30, "speed_km_per_s": 3.5, "lifetime_ps": 9.6, "percent_of_heat": 3.2}, {"branch": 2, "at": "q = (1/9, 0, 0)", "equivalent_wavevectors": 6, "frequency_cm-1": 32, "speed_km_per_s": 3.6, "lifetime_ps": 8.2, "percent_of_heat": 2.8}, {"branch": 1, "at": "q = (1/9, 0, 1/3)", "equivalent_wavevectors": 6, "frequency_cm-1": 29, "speed_km_per_s": 2.7, "lifetime_ps": 16, "percent_of_heat": 2.6}, {"branch": 3, "at": "q = (1/9, 0, 1/3)", "equivalent_wavevectors": 6, "frequency_cm-1": 63, "speed_km_per_s": 5.5, "lifetime_ps": 3.9, "percent_of_heat": 2.6}, {"branch": 2, "at": "q = (1/9, 0, 1/3)", "equivalent_wavevectors": 6, "frequency_cm-1": 33, "speed_km_per_s": 3.1, "lifetime_ps": 12, "percent_of_heat": 2.5}], "heat_capacity_weighted_anharmonic_linewidth_percent_of_frequency": 2.9, "cubic_forces_at_classical_thermal_displacements_percent_of_harmonic": 12, "four_phonon_percent_of_heat_carrying_phonons_scattering": 18, "tunnelling_percent_of_conductivity": 15}, "ground_state": {"method": "r²SCAN", "program": "dft", "energy_above_hull_meV_per_atom": 20, "magnetic_order": "none"}, "notes_on_the_results": {"notes": ["The conductivity would be 21% higher without four-phonon scattering, and 1% higher in the relaxation-time approximation.", "Our own correction for the longest sound waves, which phono3py's mesh samples poorly, gives 11% of the conductivity.", "The grains' walls are taken to scatter every phonon. The conductivity in grains includes 0.32 W/(m K) of tunnelling, which was calculated again with the walls' scattering added to the modes' widths. The values by axis within one grain include tunnelling.", "Tunnelling isn't calculated again for the mean values without four-phonon scattering and with one isotope of each element, but is held at 0.32 W/(m K).", "By the fitted force constants, the lowest optical mode at Γ is 103 cm⁻¹, moving the atoms mostly perpendicular to c, with 61% of its kinetic energy on Sr and 27% on O (26% on O2); and the lowest mode of the waves that double the cell, at q = (0, 1/2, 1), is 65 cm⁻¹, moving the atoms mostly along c, with 76% of its kinetic energy on Sr and 15% on O. A mode can be low because its atoms are heavy, so these shares needn't show which atom is held most loosely.", "A separate calculation of its harmonic spectrum, by frozen waves, found no imaginary mode at its own wavevectors."]}, "run_times": {"this_property": ["Drawing of randomly displaced supercells: 2 s on 4 vCPUs (Intel Xeon).", "r²SCAN single point, 106 runs: from 8 s (36 atoms, 6 k-points) to 23 s (60 atoms, 6 k-points) on 4 vCPUs (AMD EPYC), summing to 28 min.", "r²SCAN single point, 16 runs: from 7 s (60 atoms, 2×2×2 k-mesh) to 16 s (60 atoms, 16 k-points) on 16 vCPUs (AMD EPYC), summing to 2.4 min.", "r²SCAN DFPT permittivity and Born charges with their ground state (12 atoms, 81 k-points, further k-points of its own for the field's response): 11 s on 16 vCPUs (AMD EPYC).", "phono3py and FourPhonon, phonon Boltzmann transport with three-phonon scattering and randomly sampled four-phonon processes, after a fit of force constants to given forces (12 atoms, 729 three-phonon q-points): 7.9 min on 16 vCPUs (AMD EPYC).", "Together these used 4.6 vCPU-hours."]}}